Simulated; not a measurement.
{"formula": "C14H14CuN2O6", "space_group": "P-1", "property": "Bader charges", "method": {"name": "r²SCAN+rVV10, with Bader's analysis of the density", "program": "our DFT code", "known_error": "In our tests on over 100 crystals, our DFT code's and VASP's mean charges of an element differed by 0.01 e in the median, and by about 0.3 e at most, in perchlorates, where our DFT code's match a calculation with all the electrons."}, "notes": ["Sites are numbered by element in the order of the structure's list, and are given only where an element's atoms differ by 0.05 e or more.", "A Bader charge is not an oxidation state: in a salt it's usually smaller, and in an alloy it also counts how the atoms share the space.", "Our own script averages the atoms' charges, and gives any maximum of the density on a bond between two like atoms of a non-metal or metalloid to those atoms.", "The remaining notes are on the crystal's structure and ground state.", "r²SCAN binds monovalent Cu in oxides too weakly against divalent Cu and the metal, by about 0.1 eV for each Cu atom in our test against measurement. So it makes Cu₂O unstable against CuO and Cu, though the real one is stable.", "Without a U, the gap in r²SCAN+rVV10 of a compound with moments on an open d shell can be several times too narrow.", "r²SCAN+rVV10 can choose the wrong magnetic order, or give one to a crystal that really has none."], "caution": "The crystal's structure or ground state is in some doubt; see the notes after the results.", "structure": {"cell": {"a": 8.424, "b": 8.946, "c": 9.839, "alpha": 99.87, "beta": 95.77, "gamma": 93.43}, "sites": [["N", "2i", 0.1159, 0.3003, 0.1649], ["N", "2i", 0.2973, 0.1359, 0.3457], ["H", "2i", 0.0715, 0.8365, 0.7927], ["H", "2i", 0.0833, 0.7501, 0.211], ["H", "2i", 0.1635, 0.0824, 0.497], ["H", "2i", 0.1445, 0.5246, 0.8141], ["H", "2i", 0.2124, 0.8712, 0.0343], ["H", "2i", 0.1847, 0.3436, 0.7297], ["H", "2i", 0.2576, 0.8207, 0.4843], ["H", "2i", 0.2956, 0.4357, 0.1081], ["H", "2i", 0.3123, 0.1306, 0.8103], ["H", "2i", 0.3868, 0.9942, 0.9063], ["H", "2i", 0.4197, 0.4952, 0.8064], ["H", "2i", 0.4377, 0.1738, 0.192], ["H", "2i", 0.4544, 0.7384, 0.3172], ["H", "2i", 0.4685, 0.3075, 0.9458], ["Cu", "2i", 0.2172, 0.3408, 0.36], ["C", "2i", 0.0219, 0.786, 0.8734], ["C", "2i", 0.0268, 0.7374, 0.1051], ["C", "2i", 0.0407, 0.5717, 0.4777], ["C", "2i", 0.0981, 0.8056, 0.0076], ["C", "2i", 0.1188, 0.3491, 0.9337], ["C", "2i", 0.1847, 0.3669, 0.0712], ["C", "2i", 0.2012, 0.4207, 0.8302], ["C", "2i", 0.2491, 0.0407, 0.4271], ["C", "2i", 0.3038, 0.8966, 0.4204], ["C", "2i", 0.4031, 0.093, 0.2564], ["C", "2i", 0.4119, 0.8513, 0.327], ["C", "2i", 0.4211, 0.0934, 0.8614], ["C", "2i", 0.4647, 0.9515, 0.2441], ["C", "2i", 0.4629, 0.4849, 0.5659], ["O", "2i", -0.0029, 0.3005, 0.4699], ["O", "2i", 0.1401, 0.5476, 0.3894], ["O", "2i", 0.337, 0.3975, 0.5493], ["O", "2i", 0.3658, 0.4551, 0.8786], ["O", "2i", 0.4668, 0.4526, 0.3184], ["O", "2i", 0.493, 0.2094, 0.9709]], "relaxed_in": "r²SCAN+rVV10", "starting_structure": "a measured one from the Crystallography Open Database"}, "values": {"mean_charges_e": {"N": -1.32, "H": 0.16, "Cu": 1.21, "C": 0.46, "O": -1.22}, "charges_of_unlike_sites_e": {"H1": 0.09, "H2": 0.1, "H3": 0.1, "H4": 0.04, "H5": 0.09, "H6": 0.06, "H7": 0.12, "H8": 0.12, "H9": 0.02, "H10": 0.04, "H11": 0.63, "H12": 0.13, "H13": 0.09, "H14": 0.63, "C1": 0.52, "C2": -0.04, "C3": 1.73, "C4": -0.01, "C5": -0.01, "C6": 0.53, "C7": 0.53, "C8": 0.52, "C9": -0.01, "C10": 0.5, "C11": -0.04, "C12": 0.55, "C13": -0.01, "C14": 1.73, "O1": -1.26, "O2": -1.22, "O3": -1.22, "O4": -1.19, "O5": -1.25, "O6": -1.17}, "mean_basin_volumes_Å3": {"N": 12.7, "H": 5.7, "Cu": 9.3, "C": 9.5, "O": 15.9}}, "ground_state": {"method": "r²SCAN+rVV10", "program": "our DFT code", "energy_above_hull_meV_per_atom": 227, "magnetic_order": "ferromagnetic", "kind_of_order_is_decided_in_this_method": false}, "notes_on_the_results": {"notes": ["The basins leave out 6% of the cell, where the density is under 0.001 electrons per bohr³.", "The remaining notes are on the crystal's structure and ground state.", "The magnetic order is undecided, since the lowest states are too close to rank with confidence."]}, "run_times": {"this_property": ["Our DFT code, r²SCAN+rVV10 single point with Bader charges (74 atoms, 64 k-points, spin-polarised): 3.4 min on 16 vCPUs (AMD EPYC)."]}}